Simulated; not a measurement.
{"formula": "PaP2", "space_group": "P4/nmm", "property": "Bader charges", "method": {"name": "r²SCAN, with Bader's analysis of the density", "program": "our DFT code", "known_error": "In our tests on over 100 crystals, our DFT code's and VASP's mean charges of an element differed by 0.01 e in the median, and by about 0.3 e at most, in perchlorates, where our DFT code's match a calculation with all the electrons."}, "notes": ["Sites are numbered by element in the order of the structure's list, and are given only where an element's atoms differ by 0.05 e or more.", "A Bader charge is not an oxidation state: in a salt it's usually smaller, and in an alloy it also counts how the atoms share the space.", "Our own script averages the atoms' charges, and gives any maximum of the density on a bond between two like atoms of a non-metal or metalloid to those atoms.", "Electrons between the atoms, as in an electride, count as an atom's unless the density has a maximum there.", "The values leave out spin–orbit coupling.", "The remaining notes are on the crystal's structure and ground state.", "A real form can lie above another if it is made at high pressure or temperature. DFT can also misrank two forms, as r²SCAN puts rutile above anatase, and hcp Co above bcc.", "Few compounds of Pa have been made, so a missing competing phase is likelier than usual.", "DFT can miss strong correlation in the 5f bands of protactinium, so the real states at the Fermi level may be quite different."], "structure": {"origin_choice": 2, "cell": {"a": 3.859, "c": 7.883}, "sites": [["Pa", "2c", 0.25, 0.25, 0.278], ["P", "2a", 0.75, 0.25, 0], ["P", "2c", 0.25, 0.25, 0.6385]], "relaxed_in": "r²SCAN", "starting_structure": "a calculated one from the Materials Project"}, "values": {"mean_charges_e": {"Pa": 1.92, "P": -0.96}, "charges_of_unlike_sites_e": {"P1": -0.66, "P2": -1.26}, "mean_basin_volumes_Å3": {"Pa": 18.6, "P": 20.1}}, "ground_state": {"method": "r²SCAN", "program": "our DFT code", "energy_above_hull_meV_per_atom": 6, "magnetic_order": "none"}, "notes_on_the_results": {"notes": ["The remaining notes are on the crystal's structure and ground state.", "The crystal lies 6 meV per atom above another structure of this formula, one built by analogy with a form of UP₂, in space group I4mm."]}, "run_times": {"this_property": ["Our DFT code, r²SCAN single point with Bader charges (6 atoms, 810 k-points): 21 s on 4 vCPUs (AMD EPYC)."]}}